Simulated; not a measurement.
{"formula": "KMo2(P2O7)2", "space_group": "P-1", "property": "magnetic ordering temperature, exchange couplings and magnons", "method": {"name": "r²SCAN+U (U = 2.7 eV on Mo) fit to collinear orders' energies, with a classical Monte Carlo", "program": "The DFT code and UppASD 6.0.2", "known_error": "On oxides and fluorides with a U it was mostly too low, and came within a quarter of the measured ordering temperature for 7 of 9 in our first test but only 1 of 11 in a second, where it gave 0.1 to 2 times the measured one, and it was far too high for a ferromagnetic iodide."}, "notes": ["The couplings are from the energies of collinear orders, with the relaxed crystal held. 14 runs were made, in cells of up to 42 atoms. The k-meshes have 36 to 72 points.", "The magnons are from linear spin-wave theory without anisotropy.", "The Curie–Weiss temperature is much rougher than an ordering temperature, and can have the wrong sign where couplings compete.", "A coupling's neighbours are the number of such pairs that an atom of its first site has, on average.", "With a U the couplings and magnons may still be too strong. Classical spins order too low, which can hide that in the temperature.", "An element's sites are numbered as they come in the structure.", "The remaining notes are on the crystal's structure and ground state.", "The gap in r²SCAN+U may be too narrow, but a U on Mo or W can also open a gap in a crystal that is really a metal.", "r²SCAN+U can choose the wrong magnetic order, or give one to a crystal that really has none."], "structure": {"cell": {"a": 4.924, "b": 7.329, "c": 8.145, "alpha": 90.33, "beta": 93.07, "gamma": 105.04}, "sites": [["K", "1a", 0, 0, 0], ["Mo", "1b", 0, 0, 0.5], ["Mo", "1e", 0.5, 0.5, 0], ["P", "2i", 0.0108, 0.6135, 0.7497], ["P", "2i", 0.373, 0.7615, 0.3015], ["O", "2i", 0.0897, 0.7895, 0.6535], ["O", "2i", 0.1475, 0.3539, 0.0981], ["O", "2i", 0.1759, 0.8898, 0.2999], ["O", "2i", 0.1961, 0.5519, 0.3554], ["O", "2i", 0.2697, 0.5461, 0.8038], ["O", "2i", 0.3864, 0.1893, 0.5725], ["O", "2i", 0.4554, 0.74, 0.1238]], "relaxed_in": "r²SCAN+U (U = 2.7 eV on Mo)", "starting_structure": "a calculated one from the Materials Project"}, "values": {"neel_temperature_K": 12, "mean_field_temperature_K": 16, "curie_weiss_temperature_K": 5.0, "model_keeps_the_order": true, "magnon_bandwidth_meV": 6.0, "fastest_magnon_speed_km_per_s": 1.2, "slowest_magnon_speed_km_per_s": 0.71, "mean_spins_with_what_they_induce_μB": {"Mo1": 3.0, "Mo2": 2.0}, "chief_couplings": [{"pair": "Mo1–Mo1", "distance_Å": 4.92, "neighbours": 2, "spins": "parallel", "J_meV": -0.08}, {"pair": "Mo1–Mo1", "distance_Å": 7.33, "neighbours": 2, "spins": "opposed", "J_meV": -0.05}, {"pair": "Mo2–Mo2", "distance_Å": 4.92, "neighbours": 2, "spins": "parallel", "J_meV": 0.5}, {"pair": "Mo1–Mo2", "distance_Å": 5.49, "neighbours": 2, "spins": "opposed", "J_meV": -0.47}, {"pair": "Mo1–Mo2", "distance_Å": 5.71, "neighbours": 2, "spins": "parallel", "J_meV": 0.94}, {"pair": "Mo1–Mo2", "distance_Å": 6.31, "neighbours": 2, "spins": "parallel", "J_meV": 0.31}, {"pair": "Mo1–Mo2", "distance_Å": 6.45, "neighbours": 2, "spins": "opposed", "J_meV": -0.15}]}, "ground_state": {"method": "r²SCAN+U", "program": "dft", "energy_above_hull_meV_per_atom": 0, "magnetic_order": "antiferromagnetic"}, "notes_on_the_results": {"notes": ["They are fitted to E = −Σ J e·e over pairs of unit vectors, so a positive J favours parallel spins. There are 7 couplings, out to 7.3 Å, which take in those of longer bonds. The fit has no separate term for one bond within that reach, at 7.33 Å, so its coupling is either missing or taken in by others. The fit misses the energies by 0.02 meV per spin, where those energies span 3.7 meV per spin.", "All of one atom's couplings add up to: Mo1 +3.66, Mo2 +4.72 meV. In such a sum each counts as positive where it favours this order. In the model, parallel spins lie 1.3 meV per spin above this order, with the structure held.", "In the model this order is stable against every small turn, so no spiral, canting or other order lies lower.", "With the same couplings, quantum spins that all had one S would have mean-field and Curie–Weiss temperatures (S + 1)/S times as large as these classical ones. But the model's moments differ in size, and if the real spins do too, no such factor holds."]}, "run_times": {"this_property": ["r²SCAN+U single point, 14 runs (spin-polarised): from 17 s (21 atoms, 72 k-points) to 70 s (42 atoms, 36 k-points) on 16 vCPUs (Intel Xeon), summing to 11 min.", "UppASD, classical Heisenberg Monte Carlo temperature scan with the model's ground state and spin waves (4 spins and 22 couplings per cell, supercells of some thousands of spins): 15 s on 16 vCPUs (AMD EPYC).", "Together these used 2.9 vCPU-hours."]}}